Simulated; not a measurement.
{"title": "The residual resistivity of TaN (WC type) with vacancies on sites of Ta, 2.9 for each 100 of all its sites, which is 6% of its Ta sites", "composition, at.%": {"Ta": 48.5, "N": 51.5}, "the perfect crystal": "TaN (WC type), P-6m2 (187)", "series": ["The residual resistivity of TaN (WC type) with vacancies on sites of Ta", "The residual resistivity of TaN (WC type) with defects, about 3 for each 100 of all the crystal's sites", "The residual resistivity of nitrides with vacancies on sites of the other element, about 3 for each 100 of all the crystal's sites"], "method": "The Kubo–Greenwood formula, summed by our own script on the levels and velocities of plane-wave PAW DFT in VASP 6.6.1, in r²SCAN, PBEsol and LDA, all on structures that PBEsol relaxed at 520 eV on 2×2×2 k-points. Each method has one self-consistent run on each cell, on 8 other inequivalent k-points, at 400 eV, with a Gaussian smearing of 0.1 eV and the PBE PAW datasets N and Ta. The runs have no spin, and no moments were tried. A periodic cell conducts perfectly by itself, so each one's conductivity, as a mean over directions, was summed with an added scattering rate η of 0.1 to 0.5 eV (a Lorentzian's half width), and fitted to 1/(ρ + aη) + cη. The result is the cells' mean ρ, and the extrapolation is our own. The atoms are at rest, so it leaves out phonons, as well as grain boundaries, surfaces, spin–orbit coupling and localisation beyond the cell.", "structures found by": "Three supercells of different shapes each had 102 Ta and 102 N sites. In each, 6 random Ta atoms were taken out. Each cell was shaken and relaxed on the learned potential PET-MAD, and PBEsol then relaxed its atoms and its cell. The disorder is frozen in, and wasn't annealed. We didn't calculate whether the crystal would hold so much, or would hold it in this form, so a real film may instead have other defects, clusters or a second phase.", "our tests": "We compared about 680 of our results with about 3 defects for each 100 sites, in PBEsol, with the dilute limit by another method and program, which they needn't match exactly. In hosts with ample carriers, about 530 defects with no spin gave a median of 0.99 times that limit, with four fifths between 0.78 and 1.22 times, and all between 0.3 and 2.5. Another 70 weak scatterers, whose limit is under 5 µΩ·cm, gave 0.8 to 2.3 times, and 34 that were run with spin 0.2 to 1.9. In semimetals and other hosts with few carriers, 46 gave 0.1 to 3.3 times. That leaves out the cases that we call unresolved and ten whose guests lay in another place, and no larger amount was compared. The functionals share these errors, so their spread is no bound on them.", "lab check": "This method narrowly passed its lab check on crystals. r²SCAN (or PBEsol, for three with moments) was off by a factor of 1.32 on average, where our limit for passing is 1.35, against the measured residual resistivities of 21 crystals with 2 to 26% of vacancies or solutes. It gave 0.6 to 1.3 times the measured value, but 3.5 times for one nitride whose perfect crystal is unstable. It put in the right order all ten pairs that differ only in amount, and whose measured values differ by over 20%. None had interstitials or exchanged atoms, and none was of NiAl, TiN, Ru, Mo, Rh or Ir.", "doubts": ["Some of these results are doubtful; see the notes after them."], "results": {"r²SCAN": {"the residual resistivity, in µΩ·cm": 705, "the same from each cell alone, µΩ·cm": [550, 764, 801], "the same from η of 0.2 to 0.6 eV, µΩ·cm": 714, "the same for the perfect crystal, which should give zero, µΩ·cm": 268.8, "states at the Fermi level, per eV and atom": 0.15}, "PBEsol": {"the residual resistivity, in µΩ·cm": 585, "the same from each cell alone, µΩ·cm": [423, 666, 667], "the same from η of 0.2 to 0.6 eV, µΩ·cm": 597, "the same for the perfect crystal, which should give zero, µΩ·cm": 179.2, "states at the Fermi level, per eV and atom": 0.17, "the perfect crystal's states there": 0.033}, "LDA": {"the residual resistivity, in µΩ·cm": 581, "the same from each cell alone, µΩ·cm": [427, 663, 654], "the same from η of 0.2 to 0.6 eV, µΩ·cm": 589, "the same for the perfect crystal, which should give zero, µΩ·cm": 178.3, "states at the Fermi level, per eV and atom": 0.17, "the perfect crystal's states there": 0.033}}, "the methods' range, as % of their mean": 20, "the resistivity over the number of defects for each 100 of all the sites, µΩ·cm": {"r²SCAN": 240, "PBEsol": 200, "LDA": 200}, "each element's rough share of the states at the Fermi level within the atoms' spheres, in r²SCAN, %": {"Ta": 93, "N": 7}, "the relaxed cells, in PBEsol": {"density, g/cm³": 14.6, "the perfect crystal's density, g/cm³": 15.2, "swelling over the perfect crystal with as many sites, % by volume (unsure by 0.5 points or more)": -1.1, "the largest principal strain of any cell against the perfect crystal, at equal volumes, % (unsure by up to 2 points)": 1.0, "rms move of the atoms from their sites, Å": 0.06, "shortest and typical distance from an atom of the first element to the nearest of the second, Å": {"Ta–Ta": [2.81, 2.84], "Ta–N": [2.09, 2.15], "N–N": [2.64, 2.8]}}, "the first cell": {"vectors, Å": [[8.78, -0.006, -8.507], [5.844, 10.132, 5.669], [7.316, -7.604, 8.501]], "atoms, Å": [["N", 1.46, 0.74, 1.44], ["N", 7.22, -4.17, 7.04], ["N", 5.95, -1.63, 4.23], ["N", 4.39, 0.87, -1.44], ["N", 4.37, 0.85, 1.4], ["N", 4.38, 0.83, 4.26], ["N", 10.23, -4.24, 4.24], ["N", 10.33, -4.19, 7.02], ["N", 3.01, 3.43, 1.44], ["N", 8.76, -1.68, 1.41], ["N", 8.78, -1.69, 4.25], ["N", 8.78, -1.72, 7.09], ["N", 7.3, 0.74, -4.3], ["N", 7.3, 0.74, -1.4], ["N", 7.31, 0.86, 1.38], ["N", 7.32, 0.85, 4.25], ["N", 7.31, 0.84, 7.08], ["N", 5.87, 3.36, 1.38], ["N", 5.87, 3.37, 4.25], ["N", 4.4, 5.8, 4.3], ["N", 13.26, -4.18, 1.44], ["N", 13.05, -4.17, 4.15], ["N", 5.77, 3.41, -1.41], ["N", 11.6, -1.66, -1.4], ["N", 11.7, -1.71, 1.36], ["N", 11.71, -1.68, 4.25], ["N", 11.71, -1.67, 7.1], ["N", 11.71, -1.79, 9.88], ["N", 10.23, 0.86, -4.28], ["N", 10.22, 0.85, -1.45], ["N", 10.24, 0.85, 1.41], ["N", 10.25, 0.85, 4.26], ["N", 10.26, 0.83, 7.11], ["N", 10.16, 0.87, 9.9], ["N", 8.86, 3.42, -1.41], ["N", 8.77, 3.37, 1.39], ["N", 8.78, 3.38, 4.25], ["N", 8.78, 3.37, 7.1], ["N", 7.31, 5.91, 1.43], ["N", 7.3, 5.91, 4.26], ["N", 7.3, 5.89, 7.13], ["N", 15.99, -4.19, 1.48], ["N", 8.89, 3.42, -4.34], ["N", 14.71, -1.66, -1.37], ["N", 14.63, -1.7, 1.37], ["N", 14.63, -1.71, 4.24], ["N", 14.63, -1.72, 7.06], ["N", 13.16, 0.82, -1.44], ["N", 13.16, 0.83, 1.42], ["N", 13.16, 0.83, 4.25], ["N", 13.16, 0.83, 7.11], ["N", 13.26, 0.88, 9.89], ["N", 5.93, 8.49, 4.3], ["N", 11.7, 3.35, -4.29], ["N", 11.71, 3.36, -1.44], ["N", 11.72, 3.38, 1.43], ["N", 11.72, 3.38, 4.25], ["N", 11.7, 3.37, 7.1], ["N", 11.71, 3.35, 9.95], ["N", 10.24, 5.91, -1.43], ["N", 10.23, 5.9, 1.42], ["N", 10.23, 5.91, 4.26], ["N", 10.23, 5.92, 7.14], ["N", 10.22, 5.8, 9.96], ["N", 8.78, 8.44, 4.26], ["N", 2.94, -1.7, 1.45], ["N", 17.58, -1.71, 1.41], ["N", 17.58, -1.69, 4.24], ["N", 16.1, 0.81, 1.42], ["N", 16.09, 0.82, 4.25], ["N", 16.08, 0.83, 7.07], ["N", 8.78, 8.44, 1.42], ["N", 14.63, 3.38, -1.39], ["N", 14.63, 3.27, 1.39], ["N", 14.65, 3.28, 4.29], ["N", 14.64, 3.4, 7.05], ["N", 14.62, 3.4, 9.95], ["N", 8.78, -6.84, 7.05], ["N", 13.17, 5.9, -1.42], ["N", 13.08, 5.96, 1.38], ["N", 13.07, 5.95, 4.3], ["N", 13.16, 5.9, 7.07], ["N", 7.32, -4.23, 4.29], ["N", 11.69, 8.44, 1.42], ["N", 5.83, -1.69, -1.42], ["N", 5.83, -1.69, 1.45], ["N", 18.94, 0.88, 4.29], ["N", 11.72, 8.44, -1.46], ["N", 17.54, 3.38, 1.48], ["N", 17.53, 3.29, 4.19], ["N", 17.54, 3.27, 7.1], ["N", 11.72, -6.73, 4.22], ["N", 16.2, 5.94, 1.45], ["N", 10.27, -4.11, -1.42], ["N", 10.13, -4.19, 1.41], ["N", 14.6, 8.43, -1.45], ["N", 8.77, -1.71, -4.24], ["N", 8.77, -1.7, -1.44], ["N", 20.49, 3.37, 4.26], ["N", 14.63, -6.73, 1.41], ["N", 13.24, -4.31, -1.4], ["N", 11.61, -1.65, -4.27], ["Ta", 0.04, 0.02, 0.0], ["Ta", 5.81, -5.06, 5.69], ["Ta", 4.39, -2.54, 3.0], ["Ta", 16.09, 2.53, 11.33], ["Ta", 2.89, 0.01, 0.0], ["Ta", 2.9, -0.01, 2.84], ["Ta", 8.77, -5.06, 2.83], ["Ta", 8.78, -5.07, 5.79], ["Ta", 7.29, -2.54, 0.0], ["Ta", 7.32, -2.53, 2.84], ["Ta", 7.29, -2.5, 5.67], ["Ta", 11.7, 10.11, -0.02], ["Ta", 5.89, 0.01, -2.85], ["Ta", 5.84, -0.01, -0.01], ["Ta", 5.86, 0.0, 2.83], ["Ta", 5.86, -0.04, 5.67], ["Ta", 4.36, 2.57, -0.03], ["Ta", 4.4, 2.54, 2.82], ["Ta", 3.0, 5.08, 2.83], ["Ta", 11.69, -5.05, 2.67], ["Ta", 11.74, -5.02, 5.62], ["Ta", 10.23, -2.56, -2.83], ["Ta", 10.22, -2.56, -0.02], ["Ta", 10.22, -2.54, 2.81], ["Ta", 10.26, -2.54, 5.66], ["Ta", 10.26, -2.59, 8.5], ["Ta", 8.76, -0.02, -5.68], ["Ta", 8.73, 0.0, -2.85], ["Ta", 8.76, 0.0, -0.02], ["Ta", 8.78, 0.01, 2.82], ["Ta", 8.78, 0.0, 5.67], ["Ta", 8.78, -0.01, 8.51], ["Ta", 7.31, 2.53, -0.15], ["Ta", 7.32, 2.54, 2.8], ["Ta", 7.32, 2.53, 5.68], ["Ta", 13.15, -2.55, 8.49], ["Ta", 5.83, 5.07, 2.84], ["Ta", 5.85, 5.05, 5.7], ["Ta", 14.62, -5.0, 0.02], ["Ta", 14.63, -5.04, 2.95], ["Ta", 13.17, -2.58, -0.16], ["Ta", 13.15, -2.53, 2.78], ["Ta", 13.16, -2.58, 5.64], ["Ta", 11.67, -0.05, -2.85], ["Ta", 11.68, -0.02, -0.02], ["Ta", 11.7, 0.0, 2.82], ["Ta", 11.71, 0.0, 5.69], ["Ta", 11.71, -0.01, 8.64], ["Ta", 10.25, 2.55, -5.82], ["Ta", 10.21, 2.54, -2.88], ["Ta", 10.24, 2.54, -0.02], ["Ta", 10.25, 2.54, 2.83], ["Ta", 10.24, 2.53, 5.68], ["Ta", 10.23, 2.52, 8.53], ["Ta", 8.79, 5.01, -2.86], ["Ta", 8.79, 5.06, -0.01], ["Ta", 8.77, 5.07, 2.84], ["Ta", 8.77, 5.06, 5.7], ["Ta", 8.78, 5.06, 8.58], ["Ta", 7.29, 7.62, 2.84], ["Ta", 7.31, 7.61, 5.69], ["Ta", 16.09, -2.58, -0.01], ["Ta", 16.11, -2.53, 2.82], ["Ta", 14.64, -0.02, -0.01], ["Ta", 14.62, -0.01, 2.82], ["Ta", 14.62, -0.03, 5.67], ["Ta", 14.64, 0.0, 8.5], ["Ta", 13.16, 2.5, -2.84], ["Ta", 13.17, 2.51, 0.0], ["Ta", 13.21, 2.54, 2.84], ["Ta", 13.18, 2.53, 5.67], ["Ta", 13.18, 2.53, 8.51], ["Ta", 13.18, 2.48, 11.35], ["Ta", 11.71, 5.04, -2.85], ["Ta", 11.7, 5.07, -0.01], ["Ta", 11.74, 5.1, 2.84], ["Ta", 11.69, 5.07, 5.69], ["Ta", 11.69, 5.05, 8.53], ["Ta", 10.23, 7.59, -0.01], ["Ta", 10.23, 7.59, 2.84], ["Ta", 10.22, 7.6, 5.71], ["Ta", 17.59, 0.01, 2.83], ["Ta", 17.55, 0.0, 5.66], ["Ta", 16.08, 2.51, 0.01], ["Ta", 16.07, 2.51, 2.84], ["Ta", 16.11, 2.52, 5.66], ["Ta", 16.1, 2.53, 8.49], ["Ta", 14.63, 5.06, 0.15], ["Ta", 14.65, 5.1, 5.52], ["Ta", 13.17, 7.59, -2.97], ["Ta", 13.15, 7.58, -0.03], ["Ta", 13.15, 7.57, 2.83], ["Ta", 18.99, 2.47, 2.84], ["Ta", 18.96, 2.54, 5.66], ["Ta", 17.57, 5.08, 3.03], ["Ta", 16.09, 7.58, 0.02]]}, "notes_on_the_results": {"doubts": ["In r²SCAN the cells have so few levels near the Fermi level that the extrapolation is doubtful.", "The perfect crystal should give zero, but gives 270 µΩ·cm in r²SCAN, 180 µΩ·cm in PBEsol and 180 µΩ·cm in LDA, as the fit can take low transitions between a crystal's own bands for scattering. So the method may not resolve this value, which could be much too high.", "The perfect crystal has few or slow carriers, which so few k-points sample poorly, so with few or weak defects the value may be off severalfold."]}, "run_times": ["relaxations with the learned potential PET-MAD, and not DFT, 4 runs (198 to 204 atoms): 23 to 33 s each on 4 vCPUs (AMD EPYC, Intel Xeon).", "PBEsol relaxation, in VASP, 4 runs (198 to 204 atoms): 914 to 2,534 s each on 32 vCPUs (AMD EPYC).", "r²SCAN single point with optical matrix elements, in VASP, 6 runs (198 to 204 atoms): 1,069 to 1,642 s each on 32 vCPUs (AMD EPYC, Intel Xeon).", "PBEsol single point with optical matrix elements, in VASP, 6 runs (198 to 204 atoms): 654 to 1,391 s each on 32 vCPUs (AMD EPYC, Intel Xeon).", "LDA single point with optical matrix elements, in VASP, 6 runs (198 to 204 atoms): 591 to 1,171 s each on 32 vCPUs (AMD EPYC)."]}